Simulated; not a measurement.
{"formula": "Ba4AmIr3O12", "space_group": "C2/m", "property": "relaxed structure and formation energy", "method": {"name": "r²SCAN", "program": "dft", "known_error": "On compounds of Pa to Cm in our tests, with or without rVV10, it missed over 50 measured formation enthalpies by 0.07 to 0.08 eV per atom and 147 volumes by 2.2% on average."}, "notes": ["DFT took every step of the relaxation. No distortion of lower symmetry was looked for, except any that an order of spins or orbitals brings, so the crystal may be unstable against one.", "The values with spin–orbit coupling rest on a further run, with no atom moved and the spins started along c. All the others leave it out. With Pa to Cm we haven't tested the coupling's effect on the formation energy against measurement, and it can differ much between functionals and between programs.", "The hull is built from a list of measured and predicted phases of these elements, in the same method. Most of those were relaxed by a learned potential and then loosely by DFT, which in a few left the potential's cell as it was.", "In our tests the cohesive energies of 22 transition metals missed by 0.4 eV per atom on average, and a compound carries its elements' errors in proportion.", "In our tests the cohesive energies of Th to Cm missed by up to 1 eV per atom.", "The density takes Am's mass number as 243.", "A label such as Ba1 counts that element's sites, in the structure's order.", "Our list of phases has no other structure of this formula, so none was compared.", "Nearly all the compounds of Am from which the hull is built are copies of like elements' compounds, so a missing competing phase is likelier than usual.", "A partly filled 5f shell has several states in r²SCAN, and a calculation can end in one that is up to 0.1 eV per atom above the lowest, with another gap and another ranking of the magnetic orders. In our tests against measurement, r²SCAN bound trivalent americium too weakly, by about 0.8 eV for each Am atom, and tetravalent by 0.4. So it can make americium divalent where it really isn't.", "The moments on americium are the spins alone, without the orbital moment. In trivalent americium, the usual kind, the orbital moment cancels the spin, so americium may really have no moment.", "Americium has no stable isotope, so this crystal is radioactive.", "Its gap is called direct or indirect in the zone of the magnetic cell, which is twice as large as the crystal's primitive cell and folds its bands. r²SCAN puts the filled 5f levels of americium too high and the empty ones too low, so the real gap may be much wider than r²SCAN's, as it was by 1.5 to 2 eV in our tests of three dioxides.", "The magnetic orders were compared without spin–orbit coupling, which is strong on Ir, and can change which is lowest.", "r²SCAN can choose the wrong magnetic order, or give one to a crystal that really has none."], "caution": "Some of these results are doubtful; see the notes after them.", "structure": {"cell": {"a": 10.289, "b": 5.865, "c": 10.46, "beta": 111.28}, "sites": [["Ba", "4i", 0.1312, 0, 0.3939], ["Ba", "4i", 0.277, 0, 0.8502], ["Am", "2a", 0, 0, 0], ["Ir", "2d", 0, 0.5, 0.5], ["Ir", "4i", 0.4242, 0, 0.2414], ["O", "4i", 0.232, 0, 0.1029], ["O", "4i", 0.3763, 0, 0.6133], ["O", "8j", 0.0181, 0.2607, 0.8582], ["O", "8j", 0.1219, 0.2675, 0.6347]], "relaxed_in": "r²SCAN", "before_relaxation": {"source": "a guess, made by putting other elements into another crystal's structure, with its cell estimated from like compounds, by learned potentials and a fit to DFT's volumes", "space_group": "C2/m", "cell": {"a": 10.286, "b": 5.922, "c": 10.574, "beta": 111.68}, "sites": [["Ba", "4i", 0.1295, 0, 0.3859], ["Ba", "4i", 0.2786, 0, 0.8581], ["Am", "2a", 0, 0, 0], ["Ir", "2d", 0, 0.5, 0.5], ["Ir", "4i", 0.4278, 0, 0.2442], ["O", "4i", 0.2363, 0, 0.1095], ["O", "4i", 0.3753, 0, 0.6081], ["O", "8j", 0.0188, 0.2648, 0.8564], ["O", "8j", 0.1175, 0.2686, 0.6339]]}}, "values": {"formation_energy_eV_per_atom": -2.17, "energy_above_hull_meV_per_atom": 0, "cohesive_energy_eV_per_atom": 5.46, "band_gap_eV": 0.06, "gap_is_direct": false, "least_direct_gap_eV": 0.12, "density_g_per_cm3": 8.81, "volume_Å3_per_atom": 14.7, "magnetic_order": "antiferromagnetic", "kind_of_order_is_decided_in_this_method": false, "net_moment_μB_per_formula_unit": 0.0, "formation_energy_with_spin_orbit_eV_per_atom": -2.203, "band_gap_with_spin_orbit_eV": 0.0, "dimensions_of_bonding": 3, "is_polar": false, "nearest_neighbours_Å": {"Ir–O": 1.96, "Am–O": 2.18, "Ba–O": 2.73}, "neighbours": {"Ba1": "11 O at 2.73 to 3.00 Å [1 more O at 3.55 Å]", "Ba2": "12 O at 2.73 to 3.32 Å [BaO₁₂ cuboctahedron]", "Am": "6 O (4 at 2.18 and 2 at 2.23 Å) [AmO₆ octahedron]", "Ir1": "6 O at 2.03 Å and 2 Ir at 2.53 Å [IrO₆ octahedron, angles 84 to 96°]", "Ir2": "6 O at 1.96 to 2.06 Å and 1 Ir at 2.53 Å [IrO₆ octahedron, angles 83 to 94°]", "O1": "1 Ir at 1.98 Å, 1 Am at 2.23 Å and 3 Ba (1 at 2.84 and 2 at 2.98 Å)", "O2 and O4": "2 Ir at 2.03 to 2.06 Å (76° apart) and 4 Ba at 2.73 to 3.00 Å", "O3": "1 Ir at 1.96 Å, 1 Am at 2.18 Å and 4 Ba at 2.83 to 3.32 Å"}, "shortest_distances_of_other_pairs_Å": {"Ba–Ir": 3.52, "Ba–Am": 3.7, "Ba–Ba": 3.95}, "lowest_mixture_of_other_formulas": [{"formula": "Ba3AmIr2O9", "space_group": "P6_3/mmc", "share_of_atoms": 0.75, "formation_energy_eV_per_atom": -2.268, "structure_is_by_analogy": true}, {"formula": "BaIrO3", "space_group": "Pnma", "share_of_atoms": 0.25, "formation_energy_eV_per_atom": -1.826, "structure_is_from": "our own calculations"}], "energy_above_that_mixture_meV_per_atom": -13}, "notes_on_the_results": {"notes": ["Its opposed spins lie so far apart that its lead over parallel ones probably comes from another filling of the orbitals, and not from their coupling, so the kind of order isn't decided.", "Through its 11 O, Ba1 shares faces with 7 Ba and 5 Ir, edges with 1 Am and 1 Ir, and corners with 8 Ba and 3 Ir. Through its 12 O, Ba2 shares faces with 7 Ba, 3 Am and 4 Ir, and corners with 8 Ba and 3 Ir. Through its 6 O, Am shares faces with 6 Ba, edges with 2 Ba, and corners with 6 Ir. Through its 6 O, Ir1 shares faces with 6 Ba and 2 Ir, and corners with 6 Ba. Through its 6 O, Ir2 shares faces with 6 Ba and 1 Ir, an edge with 1 Ba, and corners with 3 Ba and 3 Am.", "The formation energy is relative to bcc Ba, distorted double hcp Am (antiferromagnetic in r²SCAN, unlike the real metal), fcc Ir and O₂ molecules.", "The BaIrO₃ in the mixture lies 11 meV per atom below a measured form, which is in space group C2/m (COD 4124001).", "The relaxed crystal is itself among the listed phases, one built by analogy with a form of Ba₄NdIr₃O₁₂.", "With spin–orbit coupling it has no gap, as the valence and conduction bands overlap by at least 0.07 eV."]}, "run_times": {"relaxation_and_ground_state": ["r²SCAN single point (20 atoms, 32 k-points, spin-polarised): 1.8 min on 4 vCPUs (Intel Xeon).", "r²SCAN single point, 19 runs (spin-polarised): from 21 s (20 atoms, 108 k-points, light settings) to 20 min (40 atoms, 200 k-points) on 16 vCPUs, summing to 48 min.", "r²SCAN relaxation, 2 runs (spin-polarised): 7.3 min (40 atoms, 80 k-points, 5 steps) and 8.5 min (20 atoms, 147 k-points, 10 steps) on 16 vCPUs.", "r²SCAN relaxation (40 atoms, 72 k-points, spin-polarised, 30 steps): 4.3 h on 32 vCPUs (Intel Xeon).", "r²SCAN relaxation, with its SCF unconverged (40 atoms, 72 k-points, spin-polarised): 6.1 min on 16 vCPUs (AMD EPYC).", "r²SCAN single point with band energies, 4 runs (40 atoms, spin-polarised): from 3.9 min (60 k-points, bands at 14 k-points) to 12 min (200 k-points, bands at 137 k-points) on 16 vCPUs (Intel Xeon), summing to 31 min.", "r²SCAN+SOC single point with band energies (40 atoms, 60 k-points, bands at 14 k-points): 64 min on 32 vCPUs (Intel Xeon).", "Together these used 200 vCPU-hours."]}}